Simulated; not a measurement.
{"material": "A free film of β (C2/m) Ga2O3 with (010) faces, 9 layers of cations thick, at its crystal's own lattice, bare", "series": ["A free film of β (C2/m) Ga2O3 with (010) faces, at its crystal's own lattice, bare. What changes is the thickness."], "method": "Plane-wave PAW DFT in VASP 6.6.1, with static nuclei and a 600 eV cutoff, on a neutral periodic film of Ga36O54 with 14 Å of vacuum and a dipole correction. It was cut from the crystal's r²SCAN+rVV10 structure (indexed on a cell of 12.246, 3.042 and 5.813 Å at 90.0°, 103.8° and 90.0°), with a face of 5.813 × 12.242 Å at 76.3°. Energies are on a 3×1 k-mesh that is shifted off Γ. Levels are on a 4×2 one with Γ, which can miss a band's edge, and so are HSE06's energies, as differences from r²SCAN+rVV10's. One-shot HSE06 is HSE06's energy and levels on r²SCAN+rVV10's orbitals, without self-consistency. There is no vibrational energy, substrate or electrode. The learned potential PET-MAD, with an electrostatic term of ours, relaxed 1605 arrangements of a face on 4 cuts of the crystal, with the inside held, and then 85 whole films. It also relaxed 23 starts made from the forms that like films take at another thickness or strain, in a smaller cell or in a like compound. This film comes from such a start. With steps from PET-MAD, r²SCAN+rVV10 relaxed 10 structures, and this is the lowest that keeps the phase. The others ended +0.27, +0.37, +0.48, +0.79, +1.03, +1.26, +1.68, +1.70 and +1.73 eV from it. No larger cell was searched, and no other phase unless this film or a like one fell into it. Every atom was free, with no symmetry. The other functionals' values are single points on that structure and on its crystal's. By our own marks, a film keeps its phase if at most a twentieth of its middle layers' bonds break, as few are new, and as vectors they lie within 0.35 Å of the crystal's on average. A bond that moves by over 1.2 Å counts as broken.", "known_errors": ["r²SCAN+rVV10's bare surface energies, as means over Wulff shapes, against 17 measured on oxides, nearly all by calorimetry on powders: 28% off on average (our mark is 25%), and 7 are too large in size; the changes between them are 79% off (mark 50%), and 37 of 49 go the right way. This missed our marks. The measurements disagree too: monoclinic ZrO2 has 3.45 J/m² by its heat of solution (Radha et al., 2009), and 1.93 by that of adsorbing water (Drazin and Castro, 2015).", "r²SCAN+rVV10's shifts of the outer atoms, against 18 from diffraction on TiO2, Al2O3, MgO and ZnO: 64% off on average (our mark is 40%), and 12 are too large in size; 16 of 18 have the right sign. This missed our marks.", "The crystals' ionisation energies in HSE06, one-shot or self-consistent, against 9 from photoemission on oxides and GaN: 7% off on average (our mark is 10%), and 3 are too large in size; the changes between them are 71% off (mark 50%), and 24 of 27 go the right way. This missed our marks.", "A search with twice the effort, from another seed, found a lower form, by over 0.02 J/m², in 0 of 40 bare films that keep their phase. The largest gain was 0.00 J/m², or 0% of their mean surface energy.", "The records give the forms so found, but a film with no such start may have missed as much.", "In PBEsol, Quantum ESPRESSO's energies for each area differ from VASP's by 1.1% on average, in 82 of our bare films.", "On average over the 11 of our bare Ga2O3 films that had both, one-shot HSE06 differs from self-consistent HSE06 by 0.3% in the energy for each area, +0.09 eV (+1.2%) in the ionisation energy and +0.02 eV (+0.5%) in the gap."], "thickness_at_the_crystal's_density_nm": 1.37, "r²SCAN+rVV10_phase": "Of the 100 bonds that its middle has as cut, it has broken 0, and it has made 0 new. As vectors they lie 0.05 Å from the crystal's. The coordination there is 4.9. So it keeps its phase.", "energies": {"about": "The film's energy over that of its crystal, for the area of its two faces, so it's their mean.", "surface_energy_J_per_m2": {"r²SCAN+rVV10": 1.783, "r²SCAN": 1.53, "PBEsol": 1.364, "LDA": 1.62, "one-shot HSE06": 1.353, "spread_as_percent_of_the_main_value": 24}, "the_compound's_usual_phase": "β (C2/m)", "the_film's_energy_over_that_phase's_crystal_meV_per_cation": {"r²SCAN+rVV10": 427.4, "r²SCAN": 366.8, "PBEsol": 326.9, "LDA": 388.4, "one-shot HSE06": 324.3}}, "r²SCAN+rVV10_stress": {"about": "The film's stress beyond its crystal's, as the mean of its two faces. It's positive where a face would shrink, and x is along the cell's first axis.", "surface_stress_N_per_m": {"xx": -0.25, "yy": 2.49, "xy": 0.52}}, "levels_eV": {"the_top's_vacuum_over_the_bottom's": {"r²SCAN+rVV10": 0.0, "r²SCAN": 0.0, "PBEsol": 0.0, "LDA": 0.0}, "about_the_edges": "Against the vacuum beside each face. The film's own edges are its last filled and first empty levels, wherever in the film they lie. The crystal's edges are those of the bulk, placed by the mean potential at the middle layers' cations, so they leave out surface states and confinement.", "the_film's_own_edges": {"r²SCAN+rVV10": {"top": {"ionisation_energy": 7.36, "electron_affinity": 5.35}, "bottom": {"ionisation_energy": 7.36, "electron_affinity": 5.35}, "gap": 2.01}, "one-shot HSE06": {"top": {"ionisation_energy": 8.23, "electron_affinity": 5.04}, "bottom": {"ionisation_energy": 8.23, "electron_affinity": 5.04}, "gap": 3.19}}, "the_crystal's_edges": {"r²SCAN+rVV10": {"top": {"ionisation_energy": 8.4, "electron_affinity": 5.47}, "bottom": {"ionisation_energy": 8.4, "electron_affinity": 5.47}, "gap": 2.93}, "one-shot HSE06": {"top": {"ionisation_energy": 9.25, "electron_affinity": 5.14}, "bottom": {"ionisation_energy": 9.25, "electron_affinity": 5.14}, "gap": 4.11}}}, "r²SCAN+rVV10_structure": {"about": "Coordinations are Hoppe's effective ones, with their weighted bond lengths. An anion's charge is Bader's, with its hydrogens'. A face's anions are those down to 1.2 Å under its outer layer of cations.", "space_group_within_0.05_A": "P2/m", "its_cut_leaves_two_like_faces": true, "the_crystal": {"coordination": 4.9, "bond_A": 1.931, "bader_charge_e": 1.95, "anions": ["4 O on 3 cations at 1.89 Å, -1.30 e", "2 O on 4 cations at 2.01 Å, -1.30 e"]}, "layers_of_cations_from_the_top": {"coordination": [4.3, 4.5, 4.8, 4.9, 4.9, 4.9, 4.8, 4.5, 4.3], "bond_A": [1.921, 1.897, 1.93, 1.93, 1.93, 1.93, 1.93, 1.897, 1.921], "bader_charge_e": [1.89, 1.92, 1.95, 1.96, 1.95, 1.96, 1.95, 1.92, 1.89]}, "spacings_between_them_A": [1.737, 1.477, 1.546, 1.513, 1.513, 1.546, 1.477, 1.737], "their_changes_from_the_crystal's_percent": [14.2, -2.9, 1.6, -0.5, -0.5, 1.6, -2.9, 14.2], "each_face's_anions_and_any_foreign_ones_inside": {"top": ["2 O on 2 cations at 1.83 Å, -1.19 e", "4 O on 3 cations at 1.94 Å, -1.27 e"], "bottom": ["2 O on 2 cations at 1.83 Å, -1.19 e", "4 O on 3 cations at 1.94 Å, -1.27 e"]}, "cell_A": [[5.813, 0.0, 0.0], [2.898, 11.894, 0.0], [0.0, 0.0, 29.1]], "fractional_positions": {"O": "0.4744 0.6777 0.7597; 0.5260 0.3777 0.7597; 0.6396 0.8740 0.7068; 0.3596 0.1817 0.7068; 0.2511 0.5178 0.7067; 0.7487 0.5377 0.7066; 0.8858 0.7070 0.6591; 0.1138 0.3487 0.6590; 0.7503 0.0296 0.6575; 0.2490 0.0261 0.6575; 0.4209 0.7052 0.6547; 0.5786 0.3503 0.6546; 0.2395 0.5324 0.6057; 0.7601 0.5232 0.6056; 0.0505 0.8620 0.6037; 0.9490 0.1936 0.6037; 0.6021 0.8543 0.6024; 0.3975 0.2012 0.6024; 0.7418 0.0324 0.5527; 0.2577 0.0231 0.5527; 0.8843 0.7006 0.5526; 0.1153 0.3551 0.5526; 0.4396 0.6919 0.5517; 0.5600 0.3637 0.5517; 0.0539 0.8618 0.5000; 0.3921 0.2009 0.5000; 0.9458 0.1937 0.5000; 0.7622 0.5235 0.5000; 0.2374 0.5322 0.5000; 0.6076 0.8547 0.5000; 0.5600 0.3637 0.4483; 0.4396 0.6919 0.4483; 0.1153 0.3550 0.4474; 0.8843 0.7005 0.4474; 0.7418 0.0323 0.4473; 0.2577 0.0231 0.4473; 0.3974 0.2012 0.3976; 0.6022 0.8543 0.3976; 0.9490 0.1936 0.3963; 0.0505 0.8620 0.3963; 0.7601 0.5232 0.3943; 0.2395 0.5324 0.3943; 0.5786 0.3503 0.3454; 0.4209 0.7052 0.3453; 0.2490 0.0261 0.3425; 0.7503 0.0296 0.3425; 0.1138 0.3486 0.3410; 0.8858 0.7069 0.3409; 0.7487 0.5377 0.2934; 0.2511 0.5177 0.2933; 0.3595 0.1817 0.2932; 0.6396 0.8739 0.2932; 0.5261 0.3776 0.2403; 0.4744 0.6776 0.2403", "Ga": "0.5002 0.5277 0.7488; 0.6238 0.7066 0.7075; 0.3759 0.3489 0.7075; 0.4995 0.0278 0.6985; 0.1996 0.6168 0.6603; 0.7999 0.4387 0.6602; 0.8258 0.8680 0.6515; 0.1737 0.1877 0.6515; 0.2879 0.9366 0.6060; 0.7117 0.1190 0.6060; 0.6448 0.6839 0.6043; 0.3547 0.3717 0.6043; 0.1991 0.6179 0.5529; 0.8005 0.4377 0.5529; 0.8382 0.8692 0.5512; 0.1616 0.1863 0.5511; 0.7073 0.1182 0.5000; 0.3467 0.3706 0.5000; 0.2923 0.9373 0.5000; 0.6529 0.6850 0.5000; 0.1615 0.1863 0.4489; 0.8382 0.8692 0.4488; 0.8005 0.4377 0.4471; 0.1991 0.6179 0.4471; 0.3546 0.3717 0.3957; 0.6448 0.6839 0.3957; 0.7117 0.1190 0.3940; 0.2879 0.9365 0.3940; 0.1736 0.1877 0.3485; 0.8258 0.8679 0.3485; 0.7999 0.4387 0.3398; 0.1996 0.6167 0.3397; 0.4996 0.0278 0.3015; 0.3759 0.3488 0.2925; 0.6238 0.7066 0.2925; 0.5002 0.5276 0.2512"}}, "run_times": ["a crystal's r²SCAN+rVV10 relaxation in VASP, with steps from PET-MAD (10 atoms): 616 s on 16 vCPUs (AMD EPYC).", "a search of the faces with the learned potential PET-MAD, 5 runs (90 atoms): 387 to 1,258 s each on 16 vCPUs (AMD EPYC, Intel Xeon).", "a film's r²SCAN+rVV10 relaxation in VASP, with steps from PET-MAD, 11 runs (90 atoms): 1,312 to 3,187 s each on 32 vCPUs (AMD EPYC, Intel Xeon).", "relaxations with the learned potential PET-MAD, 4 runs (90 atoms): 37 to 46 s each on 8 vCPUs (AMD EPYC, Intel Xeon).", "a film's single points in VASP, in r²SCAN+rVV10, r²SCAN, PBEsol and the LDA, with Bader's charges by critic2 (90 atoms): 6,081 s on 32 vCPUs (AMD EPYC).", "a film's one-shot HSE06 single point in VASP, after one in r²SCAN+rVV10 (90 atoms): 4,223 s on 32 vCPUs (Intel Xeon).", "a crystal's single points in VASP, in r²SCAN+rVV10, r²SCAN, PBEsol and the LDA, with Bader's charges by critic2 (10 atoms): 716 s on 8 vCPUs (AMD EPYC).", "a crystal's one-shot HSE06 single point in VASP, after one in r²SCAN+rVV10, 2 runs (10 atoms): 464 to 1,780 s each on 16 vCPUs (AMD EPYC).", "a crystal's single points in VASP, in r²SCAN+rVV10, r²SCAN, PBEsol and the LDA, with Bader's charges by critic2 (10 atoms): 281 s on 16 vCPUs (Intel Xeon)."]}